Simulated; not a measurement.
{"step": "Mo(N(CH3)2)4* → Mo(CH3NCH2)(N(CH3)2)3* + H*", "covered_by": "N(CH3)2*, 6 in the cell, or 3.6 a nm²", "face": "tetragonal MoSi₂(112)", "about": "Part of a network of reactions for the thermal atomic layer deposition of MoSi2 on itself. The slab was cut from the crystal at rev-vdW-DF2's lattice (a = 3.215, c = 7.867 Å), and is 8.3 Å thick, with its lowest 57% of atoms held and Si outermost. In rev-vdW-DF2 it had the lowest surface energy of 19 endings of 9 low-index faces that aren't polar, each in its smallest cell, at chemical potentials midway between those of the film's equilibria with its two neighbouring solids. In rev-vdW-DF2's tests of this slab with Cl, CO and an adatom, a finer k-mesh than the energies' moved an energy of adsorption by up to 0.02 eV (1.8%), a wider cell (where the site was the same) by 0.03 eV (2.3%), and more held layers by 0.09 eV (7.4%), where the percentages are of those energies' mean size. Its outer atoms shift off their symmetric places, in patterns that lie within 0.02 eV a cell of one another. The film is taken to be this form of the crystal, though it may grow in another, or be amorphous.", "method": "Plane-wave PAW DFT in our DFT code. rev-vdW-DF2 made the structures and vibrations, from starts that learned potentials proposed, and r²SCAN+rVV10, optB88-vdW and RPBE are single points on those structures. optB88-vdW is close kin to rev-vdW-DF2, so their agreement shows little. RPBE has no dispersion, so it binds large fragments too weakly, to the slab and to each other. A star marks what is adsorbed. Energies are electronic, with no zero-point energy unless they say so. PET-MAD ran with D3 dispersion. The slab is Mo32Si80, with its lowest 64 atoms held, in a cell of 1.65 nm² by 30 Å, with a dipole correction. Its k-mesh is 2×2 shifted for structures and 2×2 shifted for energies, which are extrapolated from a Gaussian smearing of 0.2 eV. Each energy had a search for lower electronic states. rev-vdW-DF2's also tested for a magnet, and the other methods have spin only where it found one. In a bond or a structure the slab's atoms are marked (s) and the layer's (l), and z is from the slab's highest atom under the layer alone. Atoms count as bonded within 1.22 times the sum of their covalent radii plus 0.1 Å, and hollows of different stacking aren't told apart. Wavenumbers are with the slab held still, so by the reduced mass the stretch of a bond to one of its atoms is too low, by up to about half where that atom is much the lighter. The layer is held still too, so the stretch of a heavy atom's bond to one of its light atoms can be several times too low. The layer's copies are spectators, and whatever the equation names is added to them. Every structure has that same count, which stay whole on the slab but are arranged anew, and its energy is taken against the layer alone, as its own search arranged it, which needn't be the lowest way. What is added can squeeze the spectators into the rest of a small cell, which can cost more than on a wide face at this coverage. Only a metal atom that is added, bare or in a complex, may bond to spectators, and not if one of its ligands is their like. Any other bond to one counts as another species, and so as another step. Whether such a layer would form, or last at a process's temperature, isn't tested here. Each reactant and product is at its lowest found, in a cell of its own with the whole layer. But Mo(N(CH3)2)4* was sought by landing the free molecule, so a lower form may lie behind a barrier. A path may pass through such a form, and the values still count from the given one.", "the_layer_alone_in_rev-vdW-DF2": {"copies_by_their_bonds": {"N to 1 Si": 6}}, "search": "The learned potential PET-MAD began 18 scans and 40 guesses with the bonds half made, tried tops in 112 further arrangements of the spectators, and refined the lowest. A further search put DFT's top on the clean face among the spectators. DFT tried only the lowest few paths, and a lower one may exist. Moves between sites, of the spectators too, are taken to be faster than the step.", "known_errors": ["Against 15 barriers of small molecules on Ru, Rh, Ir and NiAl, derived from measurements (three are those of functionals that match molecular beams, one of them RPBE), the mean absolute error was 0.41 eV (46% of the mean size) in rev-vdW-DF2, 0.50 (55%) in r²SCAN+rVV10, 0.35 (39%) in optB88-vdW and 0.16 (18%) in RPBE. On average rev-vdW-DF2 put the 7 from the gas 0.56 eV (77%) too low, the 5 splittings on the surface 0.29 eV (31%) too low and the 3 recombinations 0.28 eV (22%) too high. In rev-vdW-DF2, 29 differences between them of over 0.2 eV (0.87 on average) were 58% off, and 86% had the right sign. So rev-vdW-DF2 missed our pass mark (0.2 eV and 25%, with differences under 50% off and 85% right in sign). RPBE met it. Trends between faces are barely tested. No measured case had a halogen, a precursor or a large ligand, or was on Mo or a silicide.", "In all 26 whole reactions that were checked against tabulated enthalpies (of metal halides, carbonyls and RuO₄), all four methods put the way from the gaseous precursor to the film too far uphill, by a mean 1.6 to 1.9 eV a molecule (47% to 57% of the mean size). Their spread doesn't show this error, and how it's shared among the steps is unknown.", "That check is of clean faces. Among spectators only two values were checked, water's binding among O on Ru and CO's barrier to burning among O on Rh (with 0.44 of a layer, against the measured 0.5), and the mean absolute error was 0.18 eV (20% of the mean size) in rev-vdW-DF2, 0.33 (37%) in r²SCAN+rVV10, 0.18 (21%) in optB88-vdW and 0.27 (30%) in RPBE. These are too few for a pass.", "A lower arrangement may exist. A fragment that is no step's reactant has seldom had such a start.", "Of 161 random states and tops on covered faces, a search twice as long from another seed found one lower by over 0.1 eV for 29 (18%), by 1.12 eV at most, and only a higher one for 25. It found one for 1 of the 2 that had none.", "In 14 random cases with no spin in the narrower cells, VASP's r²SCAN+rVV10 gave the saddles' heights over their two ends within 0.008 eV of this program's on average (1.0% of their mean size), and 0.04 eV at worst."], "outcome": "The top is a saddle that was converged on DFT's forces, with a negative curvature along its mode. DFT relaxations from its two sides gave the structures before and after it. Those could stop at 0.05 eV/Å, so either may be a shelf and no true minimum.", "top_above_the_reactants_eV": {"covered": {"rev-vdW-DF2": 1.04, "r²SCAN+rVV10": 1.03, "optB88-vdW": 1.02, "RPBE": 1.98, "range": "0.96 eV, 76% of their mean size (0.02 eV without RPBE)"}, "clean": {"rev-vdW-DF2": 1.21, "r²SCAN+rVV10": 1.2, "optB88-vdW": 1.2, "RPBE": 1.21}}, "top_above_the_free_molecule_eV": {"covered": {"rev-vdW-DF2": 0.3, "r²SCAN+rVV10": 0.21, "optB88-vdW": 0.05, "RPBE": 2.3, "range": "2.25 eV, 315% of their mean size (0.25 eV without RPBE)", "signs": "agree"}, "clean": {"rev-vdW-DF2": -1.94, "r²SCAN+rVV10": -2.22, "optB88-vdW": -1.99, "RPBE": 0.92}}, "rise_of_the_top_from_the_clean_face_eV": {"rev-vdW-DF2": 2.24, "r²SCAN+rVV10": 2.43, "optB88-vdW": 2.04, "RPBE": 1.38, "range": "1.05 eV, 52% of their mean size (0.39 eV without RPBE)", "signs": "agree"}, "rates": {"about": "By transition-state theory, at kT/h over the highest in free energy of the top and the two sides, with no tunnelling, diffusion or count of equivalent paths. Where two fragments meet, a constant is per site, and is to be multiplied by both coverages. The adsorbate's atoms vibrate harmonically on a rigid slab, with imaginary modes and those under 50 cm⁻¹ raised to that, which understates the entropy of what is loosely bound. They leave out the layer's own vibrations and the entropy of its arrangements. The products apart have no energy here, so no rise to them is counted.", "°C": [200, 300, 400], "forward": {"rev-vdW-DF2_zero_point_change_to_the_top_eV": -0.16, "rev-vdW-DF2_prefactor_over_the_top_at_300_°C_per_s": "2.8e+12", "log10_rate_constant_per_s": {"rev-vdW-DF2": [3.1, 4.8, 6.0], "r²SCAN+rVV10": [3.2, 4.9, 6.0], "optB88-vdW": [3.2, 4.9, 6.0], "RPBE": [-7.0, -3.6, -1.1], "range": [10.2, 8.5, 7.1], "range_without_RPBE": [0.1, 0.1, 0.0]}}, "from_the_gas": {"about": "Of an ideal gas that is trapped at every collision, and then either leaves or takes this step, on 15 sites a nm². It assumes a free way to where the path begins, which may be a ready hole in the layer, so the real chance may be orders of magnitude lower.", "collisions_per_site_and_s_at_10_Pa": [4900.0, 4400.0, 4100.0], "log10_chance_per_collision_if_the_way_in_is_free": {"rev-vdW-DF2": [-8.4, -7.8, -7.4], "r²SCAN+rVV10": [-7.5, -7.0, -6.7], "optB88-vdW": [-5.7, -5.6, -5.5], "RPBE": [-29.7, -25.4, -22.3], "range": [24.0, 19.8, 16.8], "range_without_RPBE": [2.7, 2.2, 1.9]}}}, "in_rev-vdW-DF2": {"apart": {"Mo(N(CH3)2)4*": "it lies clear of the slab"}, "along_the_path": {"before": {"eV_against_the_top_on_the_structures_mesh": -1.06, "parting_C25–H27_Å": 1.11, "bonded": "it lies clear of the slab"}, "top": {"eV_against_the_top_on_the_structures_mesh": 0.0, "parting_C25–H27_Å": 1.78, "bonded": "H to 1 Si"}, "after": {"eV_against_the_top_on_the_structures_mesh": -0.51, "parting_C25–H27_Å": 2.92, "bonded": "H to 1 Si"}}, "at_the_top": {"bonds_to_the_slab_Å": {"H27–Si(s)": [1.61]}, "own_bonds_Å": {"Mo1–N6": 1.94, "C2–N6": 1.46, "N6–C7": 1.46, "Mo1–N15": 1.94, "C11–N15": 1.46, "N15–C16": 1.46, "Mo1–N24": 1.95, "C20–N24": 1.45, "Mo1–C25": 2.63, "N24–C25": 1.37, "Mo1–N33": 1.94, "C29–N33": 1.46, "N33–C34": 1.46}, "bader_charge_e": 0.01, "bader_charges_e": {"Mo1": 1.85, "C2": 0.32, "N6": -1.05, "C7": 0.33, "C11": 0.32, "N15": -1.05, "C16": 0.34, "C20": 0.33, "N24": -1.15, "C25": 0.33, "C29": 0.31, "N33": -1.05, "C34": 0.33}, "work_function_eV": {"the_layer_alone": 3.75, "with_it": 2.53}, "wavenumbers_cm-1": "617i 33 36 48 51 57 67 78 91 100 105 112 116 121 134 160 169 171 197 206 213 216 220 225 248 259 273 278 296 300 328 332 334 368 372 540 559 563 569 600 806 902 919 921 934 945 1018 1021 1023 1047 1051 1054 1054 1080 1092 1099 1107 1129 1139 1145 1188 1223 1225 1229 1282 1374 1378 1382 1383 1389 1400 1405 1407 1413 1418 1420 1421 1427 1429 1430 1432 1435 1437 1439 1441 1448 1453 1455 2870 2871 2878 2879 2881 2885 2910 2913 2913 2919 2923 2924 2931 2944 2987 2993 3000 3003 3014 3019 3036 3044 3101", "to_the_nearest_spectators_Å": ["H28–H(l) 2.18", "H5–H(l) 2.22", "H37–H(l) 2.23"], "structure_Å": "Mo1 0.00 0.00 5.14; C2 -1.96 -2.24 5.74; H3 -2.95 -2.15 5.25; H4 -2.11 -2.84 6.66; H5 -1.29 -2.78 5.07; N6 -1.41 -0.93 6.09; C7 -2.28 -0.20 7.01; H8 -1.85 0.78 7.25; H9 -3.29 -0.05 6.57; H10 -2.41 -0.76 7.96; C11 1.85 2.18 5.87; H12 1.67 3.16 6.36; H13 1.71 2.32 4.78; H14 2.91 1.90 6.04; N15 0.93 1.17 6.38; C16 1.16 0.88 7.79; H17 1.01 1.79 8.40; H18 0.47 0.11 8.14; H19 2.20 0.53 7.97; C20 -1.25 2.62 4.23; H21 -0.47 3.37 4.00; H22 -2.14 2.85 3.62; H23 -1.53 2.69 5.29; N24 -0.79 1.28 3.91; C25 -0.13 1.04 2.73; H26 -0.22 0.06 2.26; H27 -1.10 1.87 1.49; H28 0.69 1.70 2.42; C29 1.60 -2.41 5.59; H30 2.63 -2.28 5.98; H31 1.56 -3.40 5.10; H32 0.90 -2.40 6.43; N33 1.28 -1.36 4.62; C34 2.25 -1.31 3.54; H35 2.23 -2.25 2.95; H36 3.28 -1.19 3.94; H37 2.03 -0.48 2.86; Si(s) -1.32 2.18 -0.08; H(l) 1.87 3.52 2.44; H(l) -1.02 -2.40 2.90; H(l) 3.60 0.72 1.82"}}, "notes": ["Mo(N(CH3)2)4* is bound differently on the clean face (Mo to 1 Mo and 3 Si; N to 1 Si (×2)), so the two faces' values are of unlike states.", "The two faces' tops are bound in unlike ways, so their difference includes a change of path.", "In RPBE the reactant lies above the free molecule at this structure, so barriers and rates from that state mean little there."], "doubts": ["Some of these results are doubtful; see the notes after them."], "notes_on_the_results": {"doubts": ["In rev-vdW-DF2 1 of 6 starts of Mo(N(CH3)2)4* on the clean face didn't stay as they were. The lowest of those became Mo(N(CH3)2)3* + N(CH3)2*, 0.16 eV below the given state, which may be short-lived."]}, "run_times": ["a search for a fragment's layers with the learned potential PET-MAD (229 atoms): 10,271 s on 16 vCPUs (AMD EPYC).", "anneals by molecular dynamics, and relaxations with a learned potential, and not DFT (166 atoms): 111 s on one shared H100.", "relaxations with a learned potential, and not DFT (166 atoms): 2 s on one shared H100.", "rev-vdW-DF2 relaxation of a slab in our DFT code, 4 runs (166 atoms): 361 to 443 s each on 16 vCPUs (AMD EPYC).", "rev-vdW-DF2 single point on a slab in our DFT code, with a search for lower electronic states, 4 runs (166 to 203 atoms): 74 to 435 s each on 16 vCPUs (AMD EPYC).", "a search for a fragment's poses with the learned potential PET-MAD (149 atoms): 2,435 s on 16 vCPUs (AMD EPYC).", "a search for a step's saddles with the learned potential PET-MAD, 3 runs (149 to 203 atoms): 2,249 to 3,509 s each on 16 vCPUs (AMD EPYC).", "a search for a fragment's poses among spectators with the learned potential PET-MAD (203 atoms): 2,133 s on 16 vCPUs (AMD EPYC).", "rev-vdW-DF2 search for a saddle and its ends in our DFT code, with the learned potential PET-MAD choosing the steps (203 atoms): 4,107 s on 16 vCPUs (AMD EPYC).", "r²SCAN+rVV10 single point on a slab in our DFT code, with a search for lower electronic states, 2 runs (166 to 203 atoms): 207 to 261 s each on 16 vCPUs (AMD EPYC, Intel Xeon).", "optB88-vdW single point on a slab in our DFT code, with a search for lower electronic states, 2 runs (166 to 203 atoms): 82 to 108 s each on 16 vCPUs (AMD EPYC).", "RPBE single point on a slab in our DFT code, with a search for lower electronic states, 2 runs (166 to 203 atoms): 54 to 151 s each on 16 vCPUs (AMD EPYC, Intel Xeon).", "rev-vdW-DF2 force constants of an adsorbate by finite differences in our DFT code, 7 runs (203 atoms): 889 to 1,595 s each on 16 vCPUs (AMD EPYC, Intel Xeon)."]}